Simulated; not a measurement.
{"formula": "NaTlCoCl4", "space_group": "P2_1/m", "property": "magnetic ground state among collinear orders", "method": {"name": "r²SCAN+U+rVV10 (U = 2.3 eV on Co)", "program": "dft", "known_error": "On oxides and halides with a U in our tests, it told rightly whether a magnet has a net moment or is an antiferromagnet in 158 of 184, missed measured ordered moments by 0.3 μB on average, and gave an order to 10 of 11 that really have none. Its competing phases and elements may have used any of our builds. Put on one zero, their energies agreed within 0.13 meV per atom in nine of ten, but about one magnetic run in fifty ended in another state."}, "notes": ["The moments are spins alone, and a site's is that within a sphere whose radius is about 0.4 of its atom's shortest bond.", "A label such as Cl1 counts that element's sites, in the structure's order.", "The values with spin–orbit coupling rest on a further run, with no atom moved and the spins started along c. All the others leave it out.", "In our tests on five chlorides and bromides, the gap in r²SCAN with a U was up to 1.5 eV too narrow."], "caution": "Some of these results are doubtful; see the notes after them.", "structure": {"cell": {"a": 6.614, "b": 6.828, "c": 8.443, "beta": 107.81}, "sites": [["Na", "2e", 0.2251, 0.25, 0.0578], ["Tl", "2e", 0.2446, 0.25, 0.5598], ["Co", "2e", 0.7731, 0.25, 0.1769], ["Cl", "2e", 0.5482, 0.25, 0.915], ["Cl", "2e", 0.5866, 0.25, 0.3618], ["Cl", "4f", -0.0053, 0.4957, 0.7794]], "relaxed_in": "r²SCAN+U+rVV10 (U = 2.3 eV on Co)", "starting_structure": "a calculated one from the Alexandria database"}, "values": {"magnetic_order": "antiferromagnetic", "kind_of_order_is_decided_in_this_method": true, "net_moment_μB_per_formula_unit": 0.0, "site_moments_μB": {"Co": [2.56, -2.56], "Cl1": [0.04, -0.04], "Cl2": [0.04, -0.04], "Cl3": [0.05, -0.05]}, "with_spin_orbit": {"sizes_of_spin_moments_μB": {"Co": 2.56}}, "without_it_on_the_same_k_points": {"sizes_of_spin_moments_μB": {"Co": 2.56}}, "list_of_orders": [{"order": "the ground state's order (spins opposed in half of the Co–Co pairs at 5.20 Å, half at 6.36 Å and all at 6.61 Å)", "energy_meV_per_magnetic_atom": -0.9}, {"order": "spins opposed in half of the Co–Co pairs at 5.20 Å, half at 6.36 Å and none at 6.61 Å", "energy_meV_per_magnetic_atom": -0.8}, {"order": "spins opposed in all of the Co–Co pairs at 5.20 Å, all at 6.36 Å and all at 6.61 Å", "energy_meV_per_magnetic_atom": -0.7}, {"order": "spins opposed in all of the Co–Co pairs at 5.20 Å, all at 6.36 Å and none at 6.61 Å", "energy_meV_per_magnetic_atom": -0.5}, {"order": "parallel spins", "energy_meV_per_magnetic_atom": 0}]}, "ground_state": {"method": "r²SCAN+U+rVV10", "program": "dft", "energy_above_hull_meV_per_atom": 47}, "notes_on_the_results": {"notes": ["By their coarse meshes of k-points, the list's energies can be several meV off.", "The lowest orders that were compared lie within 1 meV per magnetic atom of each other, so in this method the crystal would order only below about 10 K, if at all, unless other pairs of spins couple more strongly.", "Spins are opposed in half of the Co–Co pairs at 5.20 Å and in half at 5.92 Å. The spins form alternating (110) layers, 4.6 Å apart.", "This is the lowest state found from 11 collinear starts. The list's distances and energies, per Co, are from rougher runs with fewer k-points, on the structure relaxed from parallel spins. With the full k-points, and relaxed only where that promised a gain, this state lies 0.9 meV per Co below parallel spins. Relaxing this order promised next to no gain, so its structure is the one to which the parallel start relaxed. The list leaves out further states, from −0.4 up.", "The electrons with a U may settle in several states, and this is the lowest that a search found in this cell."]}}